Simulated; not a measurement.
{"formula": "Cu3Co4O12", "space_group": "Im-3", "property": "relaxed structure and formation energy", "method": {"name": "r²SCAN+U (U = 2.3 eV on Co)", "program": "dft", "known_error": "On oxides and halides with a U in our tests, it missed measured formation enthalpies by 0.03 eV per atom and volumes by 1% on average. Its competing phases and elements may have used any of our builds. Put on one zero, their energies agreed within 0.13 meV per atom in nine of ten, but about one magnetic run in fifty ended in another state."}, "notes": ["The hull is built from a list of measured and predicted phases of these elements, in the same method. Most of those were relaxed by a learned potential and then loosely by DFT, which in a few left the potential's cell as it was.", "The energies of the metals with a U, and of O₂, F₂ and Cl₂, each have a shift that is fitted to measured formation enthalpies.", "The states at the Fermi level are averaged over about 0.1 eV.", "The formation energy is relative to fcc Cu, Co's fitted energy and O₂'s fitted energy.", "Our list of phases has no other structure of this formula, so none was compared.", "The relaxed crystal is itself among the listed phases, one from the Materials Project.", "r²SCAN binds monovalent Cu in oxides too weakly against divalent Cu and the metal, by about 0.1 eV for each Cu atom in our test against measurement. So it makes Cu₂O unstable against CuO and Cu, though the real one is stable.", "r²SCAN+U can choose the wrong magnetic order, or give one to a crystal that really has none."], "caution": "Some of these results are doubtful; see the notes after them.", "values": {"formation_energy_eV_per_atom": -0.774, "energy_above_hull_meV_per_atom": 146, "band_gap_eV": 0.0, "states_at_fermi_level_per_eV_per_atom": 0.57, "unenhanced_sommerfeld_coefficient_mJ_per_K2_per_mol_of_atoms": 1.34, "density_g_per_cm3": 5.97, "volume_Å3_per_atom": 9.05, "magnetic_order": "ferromagnetic", "kind_of_order_is_decided_in_this_method": true, "net_moment_μB_per_formula_unit": 3.0, "dimensions_of_bonding": 3, "is_polar": false, "nearest_neighbours_Å": {"Cu–O": 1.81, "Co–O": 1.87}, "neighbours": {"Cu": "8 O (4 at 1.81 and 4 at 2.59 Å) [CuO₄ square]", "Co": "6 O at 1.87 Å [CoO₆ octahedron]", "O": "2 Cu at 1.81 and 2.59 Å and 2 Co at 1.87 Å"}, "shortest_distances_of_other_pairs_Å": {"Cu–Co": 3.03, "Cu–Cu": 3.5, "Co–Co": 3.5}, "lowest_mixture_of_other_formulas": [{"formula": "Co3O4", "space_group": "Fd-3m", "share_of_atoms": 0.491, "formation_energy_eV_per_atom": -1.309, "structure_is_from": "the Materials Project"}, {"formula": "Cu3O4", "space_group": "P2_1/c", "share_of_atoms": 0.368, "formation_energy_eV_per_atom": -0.753, "structure_is_by_analogy": true}, {"formula": "O2", "share_of_atoms": 0.14}], "energy_above_that_mixture_meV_per_atom": 146}, "structure": {"cell": {"a": 7.007}, "sites": [["Cu", "6b", 0, 0.5, 0.5], ["Co", "8c", 0.25, 0.25, 0.25], ["O", "24g", 0, 0.1802, 0.3143]], "relaxed_in": "r²SCAN+U (U = 2.3 eV on Co)", "before_relaxation": {"source": "a calculated one from the Materials Project", "space_group": "C2/m", "cell": {"a": 10.232, "b": 7.099, "c": 7.176, "beta": 134.48}, "sites": [["Cu", "2a", 0, 0, 0], ["Cu", "2b", 0, 0.5, 0], ["Cu", "2c", 0, 0, 0.5], ["Co", "4e", 0.25, 0.25, 0], ["Co", "4f", 0.25, 0.25, 0.5], ["O", "4i", 0.3184, 0, 0.0024], ["O", "4i", 0.3307, 0, 0.6366], ["O", "8j", 0.016, 0.1859, 0.3381], ["O", "8j", 0.1804, 0.1826, 0.1837]]}}, "notes_on_the_results": {"notes": ["One compound that might be among its lowest competing phases, Cu₅Co₁₉O₃₂ (structure by analogy, space group R3m, with 56 atoms in its primitive cell), went uncalculated, so the energy above the hull may be too low.", "DFT reaches this structure both by itself and after a learned potential has taken the relaxation's first steps. No distortion of lower symmetry was looked for, except any that an order of spins or orbitals brings, so the crystal may be unstable against one.", "The crystal's relaxation began in space group C2/m with 19 atoms in the primitive cell, and ended within 0.03 Å of the higher symmetry of space group Im-3.", "Through its 8 O, Cu shares edges with 4 Cu and 8 Co. Through its 6 O, Co shares edges with 6 Cu, and corners with 6 Co (Co–O–Co 138°).", "The Co ions lie on a symmetry axis and, by a rough count from the net moment, may have their d level partly filled. Uniform strains that split it led to no clearly lower state, but no run started from a Jahn–Teller distortion that alternates from ion to ion. So r²SCAN+U could have missed a gap that needs such a distortion, or an order of the orbitals or charges.", "Occupations of the d shells' natural orbitals, out of 1 for each spin, with U = 2.3 eV on Co: Co, majority 1.00, 0.98 × 2, 0.36 × 2 and minority 0.95 × 2, 0.83, 0.38 × 2.", "The electrons with a U may settle in several states, and this is the lowest that a search found in this cell.", "The crystal comes out as a metal with its U, which suits insulators: a U favours moments, and an order of charges or orbitals that would open a gap can be missed."]}, "run_times": {"relaxation_and_ground_state": ["The learned potential PET-OMat, first guess at the structure, which DFT may not use (19 atoms): 10 s on 4 vCPUs (AMD EPYC).", "r²SCAN+U single point, 64 runs: from 4 s (19 atoms, 3×3×3 k-mesh, spin-polarised, light settings) to 2.3 min (19 atoms, 4×4×4 k-mesh, spin-polarised) on 4 vCPUs, summing to 33 min.", "r²SCAN+U single point, 33 runs (spin-polarised): from 6 s (19 atoms, 5×5×5 k-mesh, light settings) to 2.9 min (38 atoms, 256 k-points) on 16 vCPUs, summing to 21 min.", "r²SCAN+U search for the lowest filling of the orbitals, 7 runs (19 atoms, spin-polarised, light settings): from 8 s (3×3×3 k-mesh) to 13 min (16 k-points) on 4 vCPUs, summing to 41 min.", "r²SCAN+U relaxation, 24 runs: from 23 s (19 atoms, 96 k-points, spin-polarised, 7 steps) to 14 min (76 atoms, 128 k-points, spin-polarised, 4 steps) on 16 vCPUs, summing to 61 min.", "r²SCAN+U single point (19 atoms, 60 k-points, spin-polarised): 68 s on 4 vCPUs (AMD EPYC).", "r²SCAN+U single point with band energies, 2 runs (19 atoms, 8×8×8 k-mesh, spin-polarised): 7 s (bands at 2 k-points) and 14 s (bands at 90 k-points) on 16 vCPUs (AMD EPYC).", "Together these used 27 vCPU-hours."]}}